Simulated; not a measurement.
{"material": "A free film of polar orthorhombic (Pca2₁) Hf0.5Zr0.5O2 with (100) faces, 6 layers of cations thick, at its crystal's own lattice, with 2 × (NH3 taken up) on each face of the cell", "series": ["A free film of polar orthorhombic (Pca2₁) Hf0.5Zr0.5O2 with (100) faces, 6 layers of cations thick, at its crystal's own lattice, with both faces ended alike. What changes is the ending.", "A free film of a compound in the phase polar orthorhombic (Pca2₁) with (100) faces, 6 layers of cations thick, at its crystal's own lattice, with 2 × (NH3 taken up) on each face of the cell. What changes is the compound.", "A free film of Hf0.5Zr0.5O2 with faces that come from the fluorite cube's {100}, 6 layers of cations thick, at its crystal's own lattice, with 2 × (NH3 taken up) on each face of the cell. What changes is the phase and its face.", "A free film of polar orthorhombic (Pca2₁) Hf0.5Zr0.5O2 with (100) faces, 6 layers of cations thick, at its crystal's own lattice, with n × (NH3 taken up) on each face of the cell. What changes is the number n."], "method": "Plane-wave PAW DFT in VASP 6.6.1, with static nuclei and a 600 eV cutoff, on a neutral periodic film of Zr6Hf6O24H12N4 with 14 Å of vacuum and a dipole correction. It was cut from the crystal's r²SCAN+rVV10 structure (indexed on a cell of 5.248, 5.039 and 5.061 Å at 90.0°, 90.2° and 90.0°), with a face of 5.039 × 5.061 Å at 90.0°. Hf and Zr fill alternate planes, which cross the film. Energies are on a 2×2 k-mesh that is shifted off Γ. Levels are on a 2×2 one with Γ, which can miss a band's edge, and so are HSE06's energies, as differences from r²SCAN+rVV10's. One-shot HSE06 is HSE06's energy and levels on r²SCAN+rVV10's orbitals, without self-consistency. There is no vibrational energy, substrate or electrode. The learned potential PET-MAD, with an electrostatic term of ours, relaxed 1230 arrangements of a face on 1 cut of the crystal, with the inside held, and then 45 whole films. It also relaxed 2 starts made from the forms that like films take at another thickness or strain, in a smaller cell or in a like compound, or from its own with Hf and Zr exchanged. This film comes from such a start. With steps from PET-MAD, r²SCAN+rVV10 relaxed 7 structures, and this is the lowest that keeps the phase. The others ended +0.01, +0.02, +0.03, +0.04, +0.04 and +0.18 eV from it. No larger cell was searched, and no other phase unless this film or a like one fell into it. Every atom was free, with no symmetry. The other functionals' values are single points on that structure and on its crystal's. By our own marks, a film keeps its phase if at most a twentieth of its middle layers' bonds break, as few are new, and as vectors they lie within 0.35 Å of the crystal's on average. A bond that moves by over 1.2 Å counts as broken.", "known_errors": ["r²SCAN+rVV10's adsorption energies of water, with no vibrations, against 10 heats measured on oxides' powders: 39% off on average (our mark is 25%), and 10 are too large in size; the changes between them are 59% off (mark 50%), and 26 of 33 go the right way. This missed our marks.", "r²SCAN+rVV10's adsorption energies of water and ammonia, with no vibrations, against 6 from thermal desorption off single faces of TiO2 and MgO: 24% off on average (our mark is 25%), and 5 are too large in size; the changes between them are 40% off (mark 50%), and 6 of 6 go the right way. This met our marks.", "r²SCAN+rVV10's surface energies with water, against 7 measured on powders: 62% off on average (our mark is 25%), and 0 are too large in size; the changes between them are 92% off (mark 50%), and 13 of 17 go the right way. This missed our marks.", "The crystals' ionisation energies in HSE06, one-shot or self-consistent, against 9 from photoemission on oxides and GaN: 7% off on average (our mark is 10%), and 3 are too large in size; the changes between them are 71% off (mark 50%), and 24 of 27 go the right way. This missed our marks.", "A search with twice the effort, from another seed, found a lower form, by over 0.02 J/m², in 3 of 34 films with an ending or moved ions that keep their phase. The largest gain was 0.09 J/m², or 8% of their mean surface energy.", "The records give the forms so found, but a film with no such start may have missed as much.", "With hydrogen on the faces, the levels depend on which of several nearly tied arrangements is lowest. In 33 of our first 94 watered films with several forms, those within 0.1 eV of each other differed by over 0.5 eV in the vacuum's step, and by up to 1.9 eV, or 30% of an ionisation energy.", "In PBEsol, Quantum ESPRESSO's energies for each area differ from VASP's by 1.1% on average, in 82 of our bare films.", "On average over the 306 of our bare Hf0.5Zr0.5O2 films that had both, one-shot HSE06 differs from self-consistent HSE06 by 0.2% in the energy for each area, +0.05 eV (+0.6%) in the ionisation energy and +0.13 eV (+2.4%) in the gap."], "doubts": ["Some of these results are doubtful; see the notes after them."], "thickness_at_the_crystal's_density_nm": 1.57, "r²SCAN+rVV10_phase": "Of the 42 bonds that its middle has as cut, it has broken 0, and it has made 0 new. As vectors they lie 0.10 Å from the crystal's. The coordination there is 6.5. So it keeps its phase.", "energies": {"about": "The film's energy over that of its crystal and the gases, for the area of its two faces, so it's their mean. The cell takes up 4 NH3, as free molecules at 0 K.", "surface_energy_J_per_m2": {"r²SCAN+rVV10": 0.573, "r²SCAN": 0.527, "PBEsol": 0.444, "LDA": 0.229, "one-shot HSE06": 0.6, "HSE06": 0.594, "spread_as_percent_of_the_main_value": 65}, "the_compound's_usual_phase": "monoclinic (P2₁/c)", "the_film's_energy_over_that_phase's_crystal_and_the_gases_meV_per_cation": {"r²SCAN+rVV10": 190.7, "r²SCAN": 194.5, "PBEsol": 172.9, "LDA": 104.0, "one-shot HSE06": 225.2, "HSE06": 224.0}, "its_own_crystal's_part_of_that_meV_per_cation": {"r²SCAN+rVV10": 38.7, "r²SCAN": 54.6, "PBEsol": 55.2, "LDA": 43.3, "one-shot HSE06": 66.1, "HSE06": 66.5}, "coverage": "7.84 × (NH3 taken up) per nm²", "energy_of_the_change_from_the_bare_film_eV": {"for": "each (NH3 taken up)", "r²SCAN+rVV10": -1.035, "r²SCAN": -0.855, "PBEsol": -0.876, "LDA": -1.268, "one-shot HSE06": -0.678, "HSE06": -0.68, "methods_agree_on_the_sign": "yes"}}, "r²SCAN+rVV10_stress": {"about": "The film's stress beyond its crystal's, as the mean of its two faces. It's positive where a face would shrink, and x is along the cell's first axis.", "surface_stress_N_per_m": {"xx": -0.15, "yy": -1.47, "xy": -2.61}}, "r²SCAN+rVV10_polarisation": {"the_crystal's_bound_charge_by_formal_charges": "0.04 e on each face of the cell (3 μC/cm²), positive on the top", "cations'_mean_shift_against_the_anions_along_x_y_and_the_normal_A": {"in_the_crystal": [0.0, -0.288, 0.015], "in_the_film's_middle": [0.006, -0.25, 0.006]}, "about_that_shift": "The film's is the crystal's, plus the mean change in each middle cation's offset from the centre of the 8 anions that are its nearest in the unstrained crystal.", "that_shift_in_the_middle_along_the_crystal's_as_percent_of_it": 87}, "levels_eV": {"the_top's_vacuum_over_the_bottom's": {"r²SCAN+rVV10": -0.31, "r²SCAN": -0.32, "PBEsol": -0.29, "LDA": -0.28, "HSE06": -0.31}, "about_the_edges": "Against the vacuum beside each face. The film's own edges are its last filled and first empty levels, wherever in the film they lie. The crystal's edges are those of the bulk, placed by the mean potential at the middle layers' cations, so they leave out surface states and confinement.", "the_film's_own_edges": {"r²SCAN+rVV10": {"top": {"ionisation_energy": 4.18, "electron_affinity": 0.47}, "bottom": {"ionisation_energy": 4.5, "electron_affinity": 0.79}, "gap": 3.71}, "one-shot HSE06": {"top": {"ionisation_energy": 4.93, "electron_affinity": 0.58}, "bottom": {"ionisation_energy": 5.24, "electron_affinity": 0.9}, "gap": 4.35}, "HSE06": {"top": {"ionisation_energy": 4.84, "electron_affinity": 0.59}, "bottom": {"ionisation_energy": 5.15, "electron_affinity": 0.9}, "gap": 4.25}}, "the_crystal's_edges": {"r²SCAN+rVV10": {"top": {"ionisation_energy": 4.14, "electron_affinity": -0.35}, "bottom": {"ionisation_energy": 4.46, "electron_affinity": -0.03}, "gap": 4.49}, "one-shot HSE06": {"top": {"ionisation_energy": 4.89, "electron_affinity": -0.82}, "bottom": {"ionisation_energy": 5.21, "electron_affinity": -0.5}, "gap": 5.71}, "HSE06": {"top": {"ionisation_energy": 4.82, "electron_affinity": -0.8}, "bottom": {"ionisation_energy": 5.13, "electron_affinity": -0.49}, "gap": 5.62}}, "change_in_the_crystal's_ionisation_energy_from_the_bare_film_as_the_faces'_mean": {"r²SCAN+rVV10": -3.58, "one-shot HSE06": -3.59, "HSE06": -3.66, "methods_agree_on_the_sign": "yes"}}, "r²SCAN+rVV10_structure": {"about": "Coordinations are Hoppe's effective ones, with their weighted bond lengths. An anion's charge is Bader's, with its hydrogens'. A face's anions are those down to 1.2 Å under its outer layer of cations.", "space_group_within_0.05_A": "P1", "its_cut_leaves_two_like_faces": true, "the_crystal": {"coordination": 6.8, "bond_A": 2.139, "bader_charge_e": 2.67, "anions": ["4 O on 3 cations at 2.11 Å, -1.33 e", "4 O on 4 cations at 2.18 Å, -1.34 e"]}, "layers_of_cations_from_the_top": {"coordination": [5.5, 6.1, 6.5, 6.5, 6.1, 5.4], "bond_A": [2.093, 2.115, 2.129, 2.129, 2.114, 2.087], "bader_charge_e": [2.62, 2.66, 2.67, 2.67, 2.66, 2.62]}, "spacings_between_them_A": [2.693, 2.646, 2.638, 2.65, 2.711], "their_changes_from_the_crystal's_percent": [2.6, 0.9, 0.5, 1.0, 3.3], "each_face's_anions_and_any_foreign_ones_inside": {"top": ["2 NH3 on 1 cation at 2.45 Å, +0.02 e", "2 O on 2 cations at 2.04 Å, -1.31 e", "1 O on 3 cations at 2.10 Å, -1.32 e", "1 O on 4 cations at 2.25 Å, -1.35 e"], "bottom": ["2 NH3 on 1 cation at 2.48 Å, +0.01 e", "2 O on 2 cations at 2.04 Å, -1.31 e", "1 O on 3 cations at 2.10 Å, -1.32 e", "1 O on 4 cations at 2.26 Å, -1.36 e"]}, "cell_A": [[5.039, 0.0, 0.0], [0.0, 5.061, 0.0], [0.0, 0.0, 33.6]], "fractional_positions": {"H": "0.0754 0.0905 0.7910; 0.4405 0.3311 0.7872; 0.4484 0.6233 0.7634; 0.0712 0.8190 0.7630; 0.8232 0.0253 0.7605; 0.6952 0.4150 0.7587; 0.6864 0.9338 0.2418; 0.8136 0.5401 0.2402; 0.0573 0.3300 0.2388; 0.4415 0.1436 0.2377; 0.4309 0.8564 0.2126; 0.0654 0.5929 0.2090", "N": "0.0258 0.0159 0.7640; 0.4927 0.4262 0.7619; 0.4842 0.9460 0.2384; 0.0156 0.5274 0.2365", "O": "0.5149 0.9325 0.7302; 0.0014 0.5084 0.7242; 0.9652 0.0472 0.6755; 0.4717 0.4477 0.6692; 0.4823 0.9572 0.6519; 0.9404 0.5543 0.6402; 0.0570 0.0643 0.5964; 0.5303 0.4657 0.5860; 0.5323 0.9717 0.5751; 0.0652 0.5678 0.5615; 0.9379 0.0734 0.5183; 0.4661 0.4711 0.5063; 0.4651 0.9749 0.4971; 0.9327 0.5719 0.4832; 0.0592 0.0753 0.4400; 0.5295 0.4736 0.4282; 0.5299 0.9759 0.4172; 0.0606 0.5700 0.4049; 0.9419 0.0698 0.3613; 0.4836 0.4637 0.3516; 0.4666 0.9628 0.3335; 0.9593 0.5596 0.3257; 0.9863 0.0266 0.2773; 0.5079 0.4466 0.2726", "Hf": "0.2621 0.2080 0.7071; 0.7348 0.2141 0.6241; 0.2659 0.2194 0.5452; 0.7319 0.2236 0.4667; 0.2621 0.2283 0.3882; 0.7375 0.2373 0.3111", "Zr": "0.7458 0.7220 0.6919; 0.2609 0.7216 0.6147; 0.7365 0.7221 0.5360; 0.2621 0.7242 0.4575; 0.7368 0.7259 0.3783; 0.2522 0.7272 0.2941"}}, "notes_on_the_results": {"doubts": ["The first empty level of the film lies so near the vacuum's that it may be a state of the vacuum.", "The bare film that its change counts from is only metastable, 0.04 J/m² over one that has left the phase, in r²SCAN+rVV10."]}, "run_times": ["a crystal's r²SCAN+rVV10 relaxation in VASP, with steps from PET-MAD, 2 runs (12 atoms): 255 to 281 s each on 16 vCPUs (AMD EPYC, Intel Xeon).", "a search of the faces with the learned potential PET-MAD, 5 runs (36 to 52 atoms): 199 to 621 s each on 16 vCPUs (AMD EPYC, Intel Xeon).", "a film's r²SCAN+rVV10 relaxation in VASP, with steps from PET-MAD, 9 runs (36 to 52 atoms): 528 to 2,150 s each on 16 vCPUs (AMD EPYC, Intel Xeon).", "relaxations with the learned potential PET-MAD, 4 runs (36 to 52 atoms): 28 to 56 s each on 8 vCPUs (AMD EPYC, Intel Xeon).", "a film's single points in VASP, in r²SCAN+rVV10, r²SCAN, PBEsol and the LDA, with Bader's charges by critic2, 2 runs (36 to 52 atoms): 488 to 766 s each on 16 vCPUs (AMD EPYC).", "a film's one-shot HSE06 single point in VASP, after one in r²SCAN+rVV10, 2 runs (36 to 52 atoms): 352 to 493 s each on 16 vCPUs (AMD EPYC).", "a film's HSE06 single point in VASP, after one in r²SCAN+rVV10, 2 runs (36 to 52 atoms): 1,780 to 2,440 s each on 32 vCPUs (AMD EPYC).", "a crystal's single points in VASP, in r²SCAN+rVV10, r²SCAN, PBEsol and the LDA, with Bader's charges by critic2 (12 atoms): 170 s on 8 vCPUs (AMD EPYC).", "a crystal's one-shot HSE06 single point in VASP, after one in r²SCAN+rVV10, 3 runs (12 atoms): 130 to 210 s each on 8 vCPUs (AMD EPYC).", "a crystal's HSE06 single point in VASP, after one in r²SCAN+rVV10 (12 atoms): 836 s on 16 vCPUs (AMD EPYC).", "a crystal's single points in VASP, in r²SCAN+rVV10, r²SCAN, PBEsol and the LDA, with Bader's charges by critic2, 2 runs (12 atoms): 169 to 322 s each on 16 vCPUs (AMD EPYC).", "a crystal's HSE06 single point in VASP, after one in r²SCAN+rVV10, 2 runs (12 atoms): 929 to 1,161 s each on 32 vCPUs (AMD EPYC).", "a molecule's r²SCAN+rVV10 relaxation in VASP, and its single points in the other functionals (4 atoms): 344 s on 16 vCPUs (Intel Xeon)."]}